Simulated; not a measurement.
{"formula": "Ba2CaNi3F12", "space_group": "R-3m", "property": "magnetic ordering temperature, exchange couplings and magnons", "method": {"name": "r²SCAN+U (U = 2.4 eV on Ni) fit to collinear orders' energies, with a classical Monte Carlo", "program": "The DFT code and UppASD 6.0.2", "known_error": "On oxides and fluorides with a U it was mostly too low, and came within a quarter of the measured ordering temperature for 7 of 9 in our first test but only 1 of 11 in a second, where it gave 0.1 to 2 times the measured one, and it was far too high for a ferromagnetic iodide."}, "notes": ["These values belong to the calculated collinear order, which may well not be the real one, and another order would have others.", "The couplings are from the energies of collinear orders, with the relaxed crystal held. 14 runs were made, in cells of up to 36 atoms. The k-meshes have 24 to 50 points.", "The model leaves out anisotropy, which can hold a collinear order against a small gain.", "The Curie–Weiss temperature is much rougher than an ordering temperature, and can have the wrong sign where couplings compete.", "A coupling's neighbours are the number of such pairs that an atom of its first site has, on average.", "With the same couplings, quantum spins S would have mean-field and Curie–Weiss temperatures (S + 1)/S times as large as these classical ones.", "With a U the couplings and magnons may still be too strong. Classical spins order too low, which can hide that in the temperature.", "The remaining notes are on the crystal's structure and ground state.", "In our tests on five chlorides and bromides, the gap in r²SCAN with a U was up to 1.5 eV too narrow. We have tested no fluoride, whose gap may be several eV too narrow.", "r²SCAN+U can choose the wrong magnetic order, or give one to a crystal that really has none."], "caution": "Some of these results are doubtful; see the notes after them.", "structure": {"cell": {"a": 7.212, "c": 16.777}, "sites": [["Ba", "6c", 0, 0, 0.3883], ["Ca", "3a", 0, 0, 0], ["Ni", "9d", 0.5, 0, 0.5], ["F", "18h", 0.1375, 0.8625, 0.1411], ["F", "18h", 0.1486, 0.8514, 0.7141]], "relaxed_in": "r²SCAN+U (U = 2.4 eV on Ni)", "starting_structure": "a calculated one from the Alexandria database"}, "values": {"curie_temperature_K": null, "mean_field_temperature_K": null, "curie_weiss_temperature_K": -39, "model_keeps_the_order": false, "magnon_bandwidth_meV": null, "mean_spins_with_what_they_induce_μB": {"Ni": 2.0}, "chief_couplings": [{"pair": "Ni–Ni", "distance_Å": 3.61, "neighbours": 4, "spins": "67% opposed", "J_meV": -2.47}, {"pair": "Ni–Ni", "distance_Å": 5.97, "neighbours": 4, "spins": "67% opposed", "J_meV": 0.02}, {"pair": "Ni–Ni", "distance_Å": 6.25, "neighbours": 4, "spins": "67% opposed", "J_meV": -0.08}, {"pair": "Ni–Ni", "distance_Å": 6.97, "neighbours": 4, "spins": "parallel", "J_meV": -0.01}, {"pair": "Ni–Ni", "distance_Å": 7.21, "neighbours": 4, "spins": "parallel", "J_meV": 0.02}]}, "ground_state": {"method": "r²SCAN+U", "program": "dft", "energy_above_hull_meV_per_atom": 92, "magnetic_order": "ferrimagnetic", "kind_of_order_is_decided_in_this_method": false}, "notes_on_the_results": {"notes": ["They are fitted to E = −Σ J e·e over pairs of unit vectors, so a positive J favours parallel spins. There are 7 couplings, out to 7.2 Å, which take in those of longer bonds. Of the couplings, 2 are too small to tell from none, and taken as none. The fit misses the energies by 0.00 meV per spin, where those energies span 6.8 meV per spin.", "All of one atom's couplings add up to: Ni +3.42 meV. In such a sum each counts as positive where it favours this order. In the model, parallel spins lie 6.8 meV per spin above this order, with the structure held.", "Cooled in UppASD, the model ends in a spiral or canted state, 0.90 meV per spin below this order. That gain is 34.5% of the cooled state's energy. In that state the Ni–Ni pairs at 3.61 Å that are parallel in this order have a mean cosine of −0.50, and the Ni–Ni pairs at 3.61 Å that are opposed in this order have a mean cosine of −0.50.", "In a classical Monte Carlo (UppASD) the cooled state orders at 3.4 K, against 20 K in mean field. Since that state isn't the collinear order that was calculated, neither of its temperatures is given as a value. In one direction its order has next to no stiffness, since its layers or chains are hardly coupled or since couplings cancel, and a lone layer or chain of such spins never quite orders. So the Monte Carlo's figure is only an estimate: the temperature at which the order spreads across the finite sample that was simulated, or across one of its layers. Whether and where the real crystal orders would depend on its anisotropy and on quantum fluctuations, which are left out. In a ferrimagnet the Curie–Weiss temperature describes only the susceptibility far above the transition, and says little about the transition itself.", "The remaining notes are on the crystal's structure and ground state.", "The magnetic order is undecided, since the lowest states are too close to rank with confidence."]}, "run_times": {"this_property": ["r²SCAN+U single point, 4 runs (spin-polarised): from 23 s (18 atoms, 50 k-points) to 35 s (36 atoms, 25 k-points) on 4 vCPUs (AMD EPYC), summing to 2.0 min.", "r²SCAN+U single point, 10 runs (36 atoms, spin-polarised): from 16 s (25 k-points) to 29 s (24 k-points) on 16 vCPUs (AMD EPYC), summing to 3.5 min.", "UppASD, classical Heisenberg Monte Carlo temperature scan with the model's ground state (3 spins and 30 couplings per cell, supercells of some thousands of spins): 36 s on 16 vCPUs (AMD EPYC).", "Together these used 73 vCPU-minutes."]}}